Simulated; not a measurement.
{"formula": "Fr2NiVS4", "space_group": "Fddd", "property": "relaxed structure and formation energy", "method": {"name": "r²SCAN+rVV10", "program": "dft", "known_error": "On compounds with a large volume per atom in our tests, it missed measured formation enthalpies by 0.06 eV per atom and volumes by 1.7% on average."}, "notes": ["DFT took every step of the relaxation. No distortion of lower symmetry was looked for, except any that an order of spins or orbitals brings, so the crystal may be unstable against one.", "The values with spin–orbit coupling rest on a further run, with no atom moved and the spins started along c. All the others leave it out.", "The hull is built from a list of measured and predicted phases of these elements, in the same method. Most of those were relaxed by a learned potential and then loosely by DFT, which in a few left the potential's cell as it was.", "Our list of phases has no other structure of this formula, so none was compared.", "Nearly all the compounds of Fr from which the hull is built are copies of like elements' compounds, so a missing competing phase is likelier than usual.", "Francium has no stable isotope, so this crystal is radioactive.", "Its gap is called direct or indirect in the zone of the magnetic cell, which is twice as large as the crystal's primitive cell and folds its bands.", "r²SCAN's large moments can open a gap in a chalcogenide or pnictide of Fe, Co or Ni that is really a metal, as FeSe is, though a real gap may also be over twice as wide.", "r²SCAN+rVV10 can choose the wrong magnetic order, or give one to a crystal that really has none."], "values": {"formation_energy_eV_per_atom": -1.199, "energy_above_hull_meV_per_atom": 0, "band_gap_eV": 0.44, "gap_is_direct": false, "least_direct_gap_eV": 0.46, "density_g_per_cm3": 4.84, "volume_Å3_per_atom": 29.31, "magnetic_order": "antiferromagnetic", "kind_of_order_is_decided_in_this_method": true, "net_moment_μB_per_formula_unit": 0.0, "formation_energy_with_spin_orbit_eV_per_atom": -1.2, "band_gap_with_spin_orbit_eV": 0.44, "dimensions_of_bonding": 3, "is_polar": false, "nearest_neighbours_Å": {"V–S": 2.17, "Ni–S": 2.23, "Fr–S": 3.57}, "neighbours": {"Fr": "8 S at 3.57 to 3.78 Å", "Ni": "4 S at 2.23 Å and 2 V at 2.71 Å [NiS₄ tetrahedron, angles 102 to 116°]", "V": "4 S at 2.17 Å and 2 Ni at 2.71 Å [VS₄ tetrahedron, angles 106 to 114°]", "S": "1 V at 2.17 Å, 1 Ni at 2.23 Å (V–S–Ni 76°) and 4 Fr at 3.57 to 3.78 Å"}, "lowest_mixture_of_other_formulas": [{"formula": "Fr3VS4", "space_group": "Pnma", "share_of_atoms": 0.571, "formation_energy_eV_per_atom": -1.396, "structure_is_by_analogy": true}, {"formula": "Fr2Ni3S4", "space_group": "P6_3/mmc", "share_of_atoms": 0.161, "formation_energy_eV_per_atom": -0.873, "structure_is_by_analogy": true}, {"formula": "NiS", "space_group": "P6_3/mmc", "share_of_atoms": 0.143, "formation_energy_eV_per_atom": -0.506}, {"formula": "V3S4", "space_group": "C2/m", "share_of_atoms": 0.125, "formation_energy_eV_per_atom": -1.323, "structure_is_from": "the Materials Project"}], "energy_above_that_mixture_meV_per_atom": -23}, "structure": {"origin_choice": 2, "cell": {"a": 5.413, "b": 14.255, "c": 24.309}, "sites": [["Fr", "16g", 0.125, 0.125, 0.3003], ["Ni", "8a", 0.125, 0.125, 0.125], ["V", "8b", 0.125, 0.125, 0.625], ["S", "32h", 0.1159, 0.2858, 0.8262]], "relaxed_in": "r²SCAN+rVV10", "before_relaxation": {"source": "a guess, made by putting other elements into another crystal's structure, with its cell estimated from like compounds, by learned potentials and a fit to DFT's volumes", "space_group": "Fddd", "origin_choice": 2, "cell": {"a": 5.43, "b": 14.277, "c": 24.932}, "sites": [["Fr", "16g", 0.125, 0.125, 0.2999], ["Ni", "8a", 0.125, 0.125, 0.125], ["V", "8b", 0.125, 0.125, 0.625], ["S", "32h", 0.1179, 0.2858, 0.8262]]}}, "notes_on_the_results": {"notes": ["Through its 4 S, Ni shares edges with 2 V. Through its 4 S, V shares edges with 2 Ni. That count leaves out Fr.", "The formation energy is relative to bcc Fr (a calculated form, as the solid has never been made), ferromagnetic fcc Ni, bcc V and orthorhombic S₈.", "The relaxed crystal is itself among the listed phases, one built by analogy with a form of Cs₂NiVS₄."]}, "run_times": {"relaxation_and_ground_state": ["r²SCAN+rVV10 single point, 2 runs (16 atoms): 43 s (40 k-points, light settings) and 2.8 min (20 k-points, spin-polarised) on 4 vCPUs (Intel Xeon).", "r²SCAN+rVV10 single point, 8 runs (spin-polarised): from 32 s (16 atoms, 40 k-points, light settings) to 8.0 min (32 atoms, 60 k-points) on 16 vCPUs (Intel Xeon), summing to 15 min.", "r²SCAN+rVV10 relaxation (16 atoms, 40 k-points, spin-polarised, 6 steps): 4.6 min on 16 vCPUs (Intel Xeon).", "r²SCAN+rVV10 single point with band energies, 4 runs (32 atoms, spin-polarised): from 3.1 min (18 k-points, bands at 14 k-points) to 11 min (60 k-points, bands at 118 k-points) on 16 vCPUs (Intel Xeon), summing to 31 min.", "r²SCAN+rVV10+SOC single point with band energies (32 atoms, 18 k-points, bands at 14 k-points): 25 min on 16 vCPUs (AMD EPYC).", "Together these used 21 vCPU-hours."]}}